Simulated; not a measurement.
{"formula": "RaMnF6", "space_group": "R-3m", "property": "Bader charges", "method": {"name": "r²SCAN+U (U = 1.7 eV on Mn), with Bader's analysis of the density", "program": "our DFT code", "known_error": "In our tests on over 100 crystals, our DFT code's and VASP's mean charges of an element differed by 0.01 e in the median, and by about 0.3 e at most, in perchlorates, where our DFT code's match a calculation with all the electrons."}, "notes": ["A Bader charge is not an oxidation state: in a salt it's usually smaller, and in an alloy it also counts how the atoms share the space.", "Our own script averages the atoms' charges, and gives any maximum of the density on a bond between two like atoms of a non-metal or metalloid to those atoms.", "The values leave out spin–orbit coupling.", "The remaining notes are on the crystal's structure and ground state.", "Nearly all the compounds of Ra from which the hull is built are copies of like elements' compounds, so a missing competing phase is likelier than usual.", "In our tests on five chlorides and bromides, the gap in r²SCAN with a U was up to 1.5 eV too narrow. We have tested no fluoride, whose gap may be several eV too narrow.", "r²SCAN+U can choose the wrong magnetic order, or give one to a crystal that really has none."], "caution": "The crystal's structure or ground state is in some doubt; see the notes after the results.", "structure": {"cell": {"a": 7.472, "c": 7.243}, "sites": [["Ra", "3a", 0, 0, 0], ["Mn", "3b", 0, 0, 0.5], ["F", "18h", 0.1125, 0.8875, 0.6491]], "relaxed_in": "r²SCAN+U (U = 1.7 eV on Mn)", "starting_structure": "a guess, made by putting other elements into another crystal's structure, with its cell estimated from like compounds, by learned potentials and a fit to DFT's volumes"}, "values": {"mean_charges_e": {"Ra": 1.83, "Mn": 2.27, "F": -0.68}, "mean_basin_volumes_Å3": {"Ra": 26.3, "Mn": 6.2, "F": 14.0}}, "ground_state": {"method": "r²SCAN+U", "program": "our DFT code", "energy_above_hull_meV_per_atom": 0, "magnetic_order": "ferromagnetic", "kind_of_order_is_decided_in_this_method": false}, "notes_on_the_results": {"notes": ["The remaining notes are on the crystal's structure and ground state.", "The magnetic order is undecided, since the lowest states are too close to rank with confidence.", "The gap depends on the order: in r²SCAN+U and on the same k-points, another state, with opposed spins and no net moment, has a gap that is 0.19 eV wider."]}, "run_times": {"this_property": ["Our DFT code, r²SCAN+U single point with Bader charges (8 atoms, 350 k-points, spin-polarised): 65 s on 4 vCPUs (Intel Xeon)."]}}